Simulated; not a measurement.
{"formula": "TlGeRuO6", "space_group": "P312", "property": "effective masses", "method": {"name": "r²SCAN without spin–orbit coupling or phonons, as the bare bands' conductivity masses, averaged over each edge's carriers at 300 K", "program": "The DFT code and BoltzTraP2 26.3.1", "known_error": "We have no test on magnets, whose masses depend strongly on the functional."}, "notes": ["A carrier's mass is the harmonic mean over directions.", "The distance to the next band is the least at one k-point, among the states within 0.1 eV of the edge.", "The masses are averaged over magnetic domains.", "Spin–orbit coupling on its heavy atoms can change the masses markedly.", "The moments are held in their order, which a real crystal may have lost at 300 K. Another order, even of nearly the same energy, can halve or double a heavy mass.", "The remaining notes are on the crystal's structure and ground state.", "The magnetic orders were compared without spin–orbit coupling, which is strong on Ru, and can change which is lowest.", "r²SCAN can choose the wrong magnetic order, or give one to a crystal that really has none."], "caution": "Some of these results are doubtful; see the notes after them.", "structure": {"cell": {"a": 5.07, "c": 4.707}, "sites": [["Tl", "1a", 0, 0, 0], ["Ge", "1d", "1/3", "2/3", 0.5], ["Ru", "1f", "2/3", "1/3", 0.5], ["O", "6l", 0.0073, 0.3713, 0.2794]], "relaxed_in": "r²SCAN", "starting_structure": "a calculated one from the Alexandria database"}, "values": {"electron_mass_mₑ": 2.6, "electron_masses_by_direction_mₑ": {"in the ab plane": 2.6, "along c": 2.5}, "electron_density_of_states_mass_mₑ": 4.4, "effective_density_of_conduction_states_at_300_K_per_cm3": 2.3e+20, "distance_to_the_next_conduction_band_of_its_spin_eV": 0.17, "hole_mass_mₑ": 2.8, "hole_masses_by_direction_mₑ": {"in the ab plane": 2.7, "along c": 3.2}, "hole_density_of_states_mass_mₑ": 3.3, "effective_density_of_valence_states_at_300_K_per_cm3": 1.5e+20, "distance_to_the_next_valence_band_of_its_spin_eV": 0.21}, "ground_state": {"method": "r²SCAN", "program": "dft", "energy_above_hull_meV_per_atom": 7, "magnetic_order": "antiferromagnetic"}, "notes_on_the_results": {"notes": ["The gap of these bands, 0.98 eV, is well under HSE06's, 2.14, so their edges may be other states than the real ones, or have other shapes.", "The magnetic cell is twice as large as the crystal's primitive cell. That folds the bands, so the next band can be the same one, brought from another wavevector.", "The remaining notes are on the crystal's structure and ground state.", "A non-collinear magnetic order, of which none was calculated, is likely to be lower.", "Without a U, the gap in r²SCAN of a compound with moments on an open d shell can be several times too narrow."]}, "run_times": {"this_property": ["r²SCAN single point with band energies, 5 runs (18 atoms, 180 k-points, spin-polarised): from 38 s (bands at 78 k-points) to 2.2 min (bands at 320 k-points) on 16 vCPUs (Intel Xeon), summing to 8.5 min.", "BoltzTraP2, band interpolation and Boltzmann transport (18 atoms, 12 bands, 597 irreducible k-points): 11 s on 4 vCPUs (AMD EPYC).", "Together these used 2.3 vCPU-hours."]}}